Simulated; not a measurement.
{"formula": "Ba2YHfO6", "space_group": "Fm-3m", "property": "magnetic ordering temperature, exchange couplings and magnons", "method": {"name": "r²SCAN linear response, with a classical Monte Carlo", "program": "The DFT code and UppASD 6.0.2"}, "notes": ["These values belong to the calculated collinear order, which may well not be the real one, and another order would have others.", "The spins are turned slightly, with all the electrons free to relax, and the energy is mapped on E = −Σ J e·e over pairs of unit vectors, so a positive J favours parallel spins.", "The Curie–Weiss temperature is much rougher than an ordering temperature, and can have the wrong sign where couplings compete.", "A coupling's neighbours are the number of such pairs that an atom of its first site has, on average.", "The values leave out spin–orbit coupling.", "The remaining notes are on the crystal's structure and ground state.", "r²SCAN can give a metal moments that are too large, or that the real one lacks, and can choose the wrong order."], "caution": "Some of these results are doubtful; see the notes after them.", "values": {"curie_temperature_K": 124, "mean_field_temperature_K": 166, "curie_weiss_temperature_K": 166, "model_keeps_the_order": true, "magnon_bandwidth_meV": 771, "spin_wave_stiffness_meV_Å2": 845, "exchange_stiffness_pJ_per_m": 2.1, "mean_spins_with_what_they_induce_μB": {"O": 0.17}, "chief_couplings": [{"pair": "O–O", "distance_Å": 2.93, "neighbours": 4, "J_meV": 4.84}, {"pair": "O–O", "distance_Å": 3.15, "neighbours": 4, "J_meV": 3.58}, {"pair": "O–O", "distance_Å": 4.15, "neighbours": 1, "J_meV": 3.17}, {"pair": "O–O", "distance_Å": 4.3, "neighbours": 4, "J_meV": 1.87}, {"pair": "O–O", "distance_Å": 4.45, "neighbours": 1, "J_meV": 1.61}, {"pair": "O–O", "distance_Å": 5.27, "neighbours": 16, "J_meV": -0.96}, {"pair": "O–O", "distance_Å": 6.08, "neighbours": 8, "J_meV": 1.5}, {"pair": "O–O", "distance_Å": 6.08, "neighbours": 4, "J_meV": 0.2}]}, "structure": {"cell": {"a": 8.597}, "sites": [["Ba", "8c", 0.25, 0.25, 0.25], ["Y", "4a", 0, 0, 0], ["Hf", "4b", 0.5, 0.5, 0.5], ["O", "24e", 0.2589, 0, 0]], "relaxed_in": "r²SCAN", "starting_structure": "a calculated one from the Alexandria database"}, "ground_state": {"method": "r²SCAN", "program": "dft", "energy_above_hull_meV_per_atom": 88, "magnetic_order": "ferromagnetic"}, "notes_on_the_results": {"notes": ["No d or f shell in it has a moment of over 0.25 μB, so the model takes the atoms with the largest moments for its spins. Such moments needn't act as rigid spins, so its temperatures may be far off.", "An oxide or a halide without a gap is often a false metal, whose couplings can be far from the real crystal's.", "In this calculation it is a metal.", "All of one atom's couplings add up to: O +42.9 meV. The model fades them out between 12 and 24 Å, and each sum is of the faded ones, though the chief couplings are given whole.", "In the model this order is stable against every small turn, so no spiral, canting or other order lies lower.", "Moments this small change their size as they turn, which the model leaves out, so the temperatures may be wrong by a factor of two or more. Couplings that oppose this order cancel 37% of those that favour it. The Monte Carlo's figure is sensitive to errors in that share.", "The magnons are from linear spin-wave theory without anisotropy. The higher magnons would be broadened by the electrons' spin flips. The model holds these small moments at a fixed size, so its magnons may be far off.", "The response is on a k-mesh of 512 points, with a smearing of 0.1 eV.", "A metal's distant couplings converge slowly. In our test on 142 metals of up to 16 atoms, by the force theorem, a k-mesh 1.5 times as fine, with the couplings faded out by 36 Å, changed the mean-field temperature by a median 1%. It changed those stiffnesses and magnon speeds that we would give as values by a median 3%, and one in ten by over 14%, and it reversed the order's stability against small turns in 9 of the metals.", "The remaining notes are on the crystal's structure and ground state.", "The crystal's carriers and moments are those of holes in its anions' p bands. A functional without exact exchange spreads such holes too far, and so can a hybrid on the same symmetric structure. A real crystal would probably trap them, on single anions or in bonds between two, and not be a magnetic metal."]}, "run_times": {"this_property": ["r²SCAN single point (10 atoms, 5×5×5 k-mesh, spin-polarised, light settings): 10 s on 4 vCPUs (Intel Xeon).", "r²SCAN single point with exchange couplings (10 atoms, 8×8×8 k-mesh, spin-polarised): 14 min on 4 vCPUs (Intel Xeon).", "UppASD, classical Heisenberg Monte Carlo temperature scan with the model's ground state and spin waves (6 spins and 6,534 couplings per cell, supercells of some thousands of spins): 4.7 min on 4 vCPUs (Intel Xeon).", "Together these used 74 vCPU-minutes."]}}